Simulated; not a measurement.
{"formula": "MgRu6Si5", "space_group": "Immm", "property": "Bader charges", "method": {"name": "r²SCAN, with Bader's analysis of the density", "program": "our DFT code", "known_error": "In our tests on over 100 crystals, our DFT code's and VASP's mean charges of an element differed by 0.01 e in the median, and by about 0.3 e at most, in perchlorates, where our DFT code's match a calculation with all the electrons."}, "notes": ["Sites are numbered by element in the order of the structure's list, and are given only where an element's atoms differ by 0.05 e or more.", "A Bader charge is not an oxidation state: in a salt it's usually smaller, and in an alloy it also counts how the atoms share the space.", "Our own script averages the atoms' charges, and gives any maximum of the density on a bond between two like atoms of a non-metal or metalloid to those atoms.", "Electrons between the atoms, as in an electride, count as an atom's unless the density has a maximum there."], "values": {"mean_charges_e": {"Mg": 1.62, "Ru": -0.89, "Si": 0.74}, "charges_of_unlike_sites_e": {"Ru1": -0.97, "Ru2": -0.84, "Si1": 0.74, "Si2": 0.85, "Si3": 0.63}, "mean_basin_volumes_Å3": {"Mg": 4.5, "Ru": 16.0, "Si": 10.0}}, "structure": {"cell": {"a": 4.142, "b": 5.873, "c": 12.381}, "sites": [["Mg", "2a", 0, 0, 0], ["Ru", "4h", 0, 0.2363, 0.5], ["Ru", "8l", 0, 0.2584, 0.1723], ["Si", "2d", 0.5, 0, 0.5], ["Si", "4i", 0, 0, 0.3319], ["Si", "4j", 0.5, 0, 0.161]], "relaxed_in": "r²SCAN", "starting_structure": "a calculated one from the Alexandria database"}, "ground_state": {"method": "r²SCAN", "program": "our DFT code", "energy_above_hull_meV_per_atom": 0, "magnetic_order": "none"}, "run_times": {"this_property": ["Our DFT code, r²SCAN single point with Bader charges (12 atoms, 576 k-points): 50 s on 4 vCPUs (AMD EPYC)."]}}